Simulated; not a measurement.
{"formula": "HfFeGa2", "space_group": "Pnma", "property": "magnetic ground state among collinear orders", "method": {"name": "r²SCAN", "program": "dft", "known_error": "On metals of V to Ni other than oxides and halides in our tests, it told rightly whether a magnet has a net moment or is an antiferromagnet in 82 of 96, made strong magnets' net moments 14% too large on average, and gave moments to 13 of 22 that have no magnetic order. Its competing phases and elements may have used any of our builds. Put on one zero, their energies agreed within 0.13 meV per atom in nine of ten, but about one magnetic run in fifty ended in another state."}, "notes": ["The moments are spins alone, and a site's is that within a sphere whose radius is about 0.4 of its atom's shortest bond.", "A label such as Hf1 counts that element's sites, in the structure's order.", "The values with spin–orbit coupling rest on a further run, with no atom moved and the spins started along c. All the others leave it out.", "r²SCAN puts the magnetic metals Cr, Fe and Co too low in energy beside many of their compounds, so one that has been made can seem unstable, most of all where that element is among its competing phases.", "Plain r²SCAN's moments in the antiferromagnetic metals that we tested were about right where the measured ones are large, but 1 to 2 μB too high where those are about 2 μB or less. Plain r²SCAN also gives moments, small or large, to many metals that have no magnetic order."], "caution": "Some of these results are doubtful; see the notes after them.", "values": {"magnetic_order": "antiferromagnetic", "kind_of_order_is_decided_in_this_method": true, "net_moment_μB_per_formula_unit": 0.0, "site_moments_μB": {"Hf1": [0.17, -0.17, 0.06, -0.06], "Hf2": [0.08, -0.08], "Fe1": [2.43, -2.43, 2.37, -2.37], "Fe2": [2.15, -2.15], "Ga1": [0.03, -0.03], "Ga4": [0.05, -0.05], "Ga5": 0.0}, "with_spin_orbit": {"sizes_of_spin_moments_μB": {"Hf": {"from": 0.06, "to": 0.17}, "Fe": {"from": 2.13, "to": 2.43}}}, "without_it_on_the_same_k_points": {"sizes_of_spin_moments_μB": {"Hf": {"from": 0.06, "to": 0.17}, "Fe": {"from": 2.14, "to": 2.43}}}, "list_of_orders": [{"order": "the ground state's order (spins opposed in none of the Fe1–Fe2 pairs at 2.53 Å, none of the Fe2–Fe2 pairs at 4.16 Å and half at 4.47 Å)", "energy_meV_per_magnetic_atom": -17.3}, {"order": "spins opposed in none of the Fe1–Fe2 pairs at 2.53 Å, all of the Fe2–Fe2 pairs at 4.16 Å and all at 4.47 Å", "energy_meV_per_magnetic_atom": -9.1}, {"order": "spins opposed in none of the Fe1–Fe2 pairs at 2.53 Å, none of the Fe2–Fe2 pairs at 4.16 Å and all at 4.47 Å", "energy_meV_per_magnetic_atom": -8.8}, {"order": "parallel spins", "energy_meV_per_magnetic_atom": 0}, {"order": "spins opposed in all of the Fe1–Fe2 pairs at 2.53 Å, all of the Fe2–Fe2 pairs at 4.16 Å and all at 4.47 Å", "energy_meV_per_magnetic_atom": 161}]}, "structure": {"cell": {"a": 9.828, "b": 8.416, "c": 8.928}, "sites": [["Hf", "4c", 0.1798, 0.25, 0.1611], ["Hf", "8d", 0.0455, 0.5277, 0.6697], ["Fe", "4a", 0, 0, 0], ["Fe", "8d", 0.2471, 0.0017, 0.9187], ["Ga", "4c", 0.0942, 0.25, 0.8562], ["Ga", "4c", 0.1308, 0.25, 0.4834], ["Ga", "4c", 0.3816, 0.25, 0.9317], ["Ga", "4c", 0.3942, 0.25, 0.3889], ["Ga", "8d", 0.1834, 0.5831, 0.1701]], "relaxed_in": "r²SCAN", "starting_structure": "a measured one from the Crystallography Open Database"}, "ground_state": {"method": "r²SCAN", "program": "dft", "energy_above_hull_meV_per_atom": 3}, "notes_on_the_results": {"notes": ["By their coarse meshes of k-points, the list's energies can be several meV off.", "Spins are parallel out to 4.24 Å, and opposed in half of the Fe2–Fe2 pairs at 4.46 Å and in half of the Fe1–Fe2 pairs at 4.49 Å.", "This is the lowest state found from 61 collinear starts. The list's distances and energies, per Fe, are from rougher runs with fewer k-points, on the structure relaxed from parallel spins. With the two compared states relaxed and with the full k-points, this state lies 19.4 meV per Fe below parallel spins. The list leaves out further states, from −1.7 up.", "In its magnetic order, a distortion shifts atoms by up to 0.02 Å, which is averaged out in the structure that is given."]}}